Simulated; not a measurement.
{"formula": "Ba2CdGa7", "space_group": "P-4m2", "property": "plasma frequency and Fermi velocity", "method": {"name": "r²SCAN", "program": "The DFT code and BoltzTraP2 26.3.1", "known_error": "In our tests on 28 metals, its plasma frequencies missed the measured ones by 13% in the median and were mostly too high, most of all in the magnets Fe and FeSn, at 1.7 and 2.6 times the measured."}, "notes": ["BoltzTraP2 interpolated the bands from 1470 irreducible k-points. The sums over the Fermi surface are at 300 K, without spin–orbit coupling. The plasma frequency is Drude's, unscreened. All electrons are taken to have one mean free path λ, which isn't calculated. Correlations that make electrons heavier are left out."], "structure": {"cell": {"a": 4.583, "c": 10.952}, "sites": [["Ba", "2g", 0, 0.5, 0.2569], ["Cd", "1a", 0, 0, 0], ["Ga", "1b", 0.5, 0.5, 0], ["Ga", "1c", 0.5, 0.5, 0.5], ["Ga", "1d", 0, 0, 0.5], ["Ga", "2g", 0, 0.5, 0.6258], ["Ga", "2g", 0, 0.5, 0.8637]], "relaxed_in": "r²SCAN", "starting_structure": "a calculated one from the Alexandria database"}, "values": {"plasma_frequency_eV": 3.92, "rms_fermi_velocity_1e5_m_per_s": 7.26, "resistivity_times_mean_free_path_1e-16_ohm_m2": 24.7, "lowest_plasma_frequency_eV": 2.67, "highest_plasma_frequency_eV": 4.41, "resistivity_times_mean_free_path_along_best_axis_1e-16_ohm_m2": 20.1, "resistivity_times_mean_free_path_along_worst_axis_1e-16_ohm_m2": 45.3}, "ground_state": {"method": "r²SCAN", "program": "dft", "energy_above_hull_meV_per_atom": 8, "magnetic_order": "none"}, "notes_on_the_results": {"notes": ["The plasma frequency is 4.41 eV in the ab plane and 2.67 along c, with a root mean square of 3.92. On their own k-mesh, these sums have 0.26 states per eV and atom at the Fermi level.", "The resistivity times λ is 20.1 × 10⁻¹⁶ Ω m² in the ab plane and 45.3 along c, with a harmonic mean of 24.7."]}, "run_times": {"this_property": ["r²SCAN single point with band energies (10 atoms, 196 k-points, bands at 40 k-points): 31 s on 4 vCPUs (Intel Xeon).", "r²SCAN single point with band energies, 8 runs (10 atoms, 196 k-points): from 15 s (bands at 98 k-points) to 68 s (bands at 320 k-points) on 16 vCPUs, summing to 4.3 min.", "BoltzTraP2, band interpolation and Boltzmann transport, 5 runs (10 atoms): from 5 s (4 bands, 40 irreducible k-points) to 15 s (6 bands, 1,470 irreducible k-points) on 4 vCPUs (AMD EPYC), summing to 44 s.", "Together these used 74 vCPU-minutes."]}}